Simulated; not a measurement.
{"formula": "Cd4TeSe3", "space_group": "R3m", "property": "band gap", "method": {"name": "HSE06, without phonons or spin–orbit coupling, but for the values that name the coupling", "program": "dft"}, "notes": ["The change that spin–orbit coupling makes to the gap is from HSE06 made self-consistent with it.", "In our tests on 16 gaps under 4 eV, HSE06 with the coupling was 0.2 eV narrower than measured on average, and it can be 1 eV narrower in an ionic crystal.", "The remaining notes are on the crystal's structure and ground state.", "The ground state's two gaps alone don't show whether spin–orbit coupling has inverted the bands."], "structure": {"cell": {"a": 4.388, "c": 42.991}, "sites": [["Cd", "3a", 0, 0, 0], ["Cd", "3a", 0, 0, 0.2419], ["Cd", "3a", 0, 0, 0.4943], ["Cd", "3a", 0, 0, 0.747], ["Te", "3a", 0, 0, 0.3074], ["Se", "3a", 0, 0, 0.0612], ["Se", "3a", 0, 0, 0.5559], ["Se", "3a", 0, 0, 0.8085]], "relaxed_in": "r²SCAN+rVV10", "starting_structure": "a calculated one from the Alexandria database"}, "values": {"band_gap_eV": 0.91, "gap_type": "direct", "valence_top_at": "Γ", "conduction_bottom_at": "Γ", "least_direct_gap_eV": 0.91, "band_gap_with_spin_orbit_eV": 0.62, "least_direct_gap_with_spin_orbit_eV": 0.62}, "ground_state": {"method": "r²SCAN+rVV10", "program": "dft", "energy_above_hull_meV_per_atom": 14, "band_gap_eV": 0.48, "band_gap_with_spin_orbit_eV": 0.22, "magnetic_order": "none"}, "notes_on_the_results": {"notes": ["The remaining notes are on the crystal's structure and ground state.", "Another structure of this formula, one from the Materials Project in space group Pmm2, lies 6 meV per atom below the crystal."], "on_the_method": {"known_error": "In our tests on 27 semiconductors to which it gave under 1 eV, HSE06 missed the measured gap by 0.2 eV on average."}}, "run_times": {"this_property": ["HSE06 single point, 2 runs (8 atoms): 16 s (64 k-points) and 27 s (100 k-points) on 16 vCPUs (AMD EPYC).", "HSE06+SOC single point (8 atoms, 64 k-points): 2.7 min on 16 vCPUs (AMD EPYC).", "HSE06+SOC single point with band energies (8 atoms, 64 k-points, bands at 5 k-points): 4.0 min on 32 vCPUs (AMD EPYC).", "Together these used 3.1 vCPU-hours."]}}